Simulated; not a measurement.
{"formula": "ZrAs2O7", "space_group": "C2/c", "property": "band gap", "method": {"name": "HSE06, without phonons or spin–orbit coupling, but for the values that name the coupling", "program": "dft"}, "notes": ["HSE06's band edges were sought on its k-mesh, at points where the ground state's bands lie at or near their edges, and where its own levels pointed to a narrower gap. So a place that symmetry doesn't fix is usually taken from those bands, and is only rough.", "Coordinates of k are in the reciprocal axes of the conventional cell."], "structure": {"cell": {"a": 7.156, "b": 8.314, "c": 9.847, "beta": 103.07}, "sites": [["Zr", "4a", 0, 0, 0], ["As", "8f", 0.1892, 0.3633, 0.2017], ["O", "4e", 0, 0.4651, 0.25], ["O", "8f", 0.1042, 0.1884, 0.1319], ["O", "8f", 0.1446, 0.1599, 0.6508], ["O", "8f", 0.2411, 0.0184, 0.9135]], "relaxed_in": "r²SCAN", "starting_structure": "a guess, made by putting other elements into another crystal's structure, and relaxing or resizing it with learned potentials"}, "values": {"band_gap_eV": 6.01, "gap_type": "indirect", "valence_top_at": "near k = (0.09, 0, 0.21)", "conduction_bottom_at": "zone-boundary point k = (0, 1, 0)", "least_direct_gap_eV": 6.1, "least_direct_gap_at": "Γ", "band_gap_with_spin_orbit_eV": 6.01}, "ground_state": {"method": "r²SCAN", "program": "dft", "energy_above_hull_meV_per_atom": 0, "band_gap_eV": 4.74, "magnetic_order": "none"}, "notes_on_the_results": {"notes": ["Spin–orbit coupling doesn't change the gap in r²SCAN on this structure, and so is taken not to change HSE06's."], "on_the_method": {"known_error": "In our tests on 19 crystals other than halides to which it gave over 6 eV, HSE06 missed the measured gap, mostly an edge of absorption, by 0.65 eV on average, and was usually too narrow."}}, "run_times": {"this_property": ["HSE06 single point with band energies (20 atoms, 30 k-points, bands at 5 k-points): 30 s on 16 vCPUs (AMD EPYC).", "r²SCAN+SOC single point with band energies (20 atoms, 45 k-points, with a search for the band edges over many further k-points): 22 s on 16 vCPUs (AMD EPYC).", "Together these used 14 vCPU-minutes.", "Of these, the runs added for a study of the band edges with spin–orbit coupling (methods run: r²SCAN+SOC) used 5.9 vCPU-minutes.", "A calculation may also rest on runs that weren't added for it."]}}